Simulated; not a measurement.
{"formula": "ScMgPdCu", "space_group": "F-43m", "property": "relaxed structure and formation energy", "method": {"name": "r²SCAN", "program": "dft", "known_error": "On alloys and other crystals with few anions or none in our tests, it missed measured formation enthalpies by 0.05 eV per atom and volumes by 1.5% on average. Its competing phases and elements may have used any of our builds. Put on one zero, their energies agreed within 0.13 meV per atom in nine of ten, but about one magnetic run in fifty ended in another state."}, "notes": ["A learned potential took the relaxation's first steps, and DFT finished it. No distortion of lower symmetry was looked for, except any that an order of spins or orbitals brings, so the crystal may be unstable against one.", "The hull is built from a list of measured and predicted phases of these elements, in the same method. Most of those were relaxed by a learned potential and then loosely by DFT, which in a few left the potential's cell as it was.", "In our tests the cohesive energies of 22 transition metals missed by 0.4 eV per atom on average, and a compound carries its elements' errors in proportion.", "The states at the Fermi level are averaged over about 0.1 eV.", "The formation energy is relative to hcp Sc (ferromagnetic in r²SCAN, unlike the real metal; the moments lower that metal by about 40 meV per Sc atom), hcp Mg, fcc Pd (ferromagnetic in r²SCAN, unlike the real metal; the moments lower that metal by about 10 meV per Pd atom) and fcc Cu.", "Our list of phases has no other structure of this formula, so none was compared."], "structure": {"cell": {"a": 6.415}, "sites": [["Sc", "4a", 0, 0, 0], ["Mg", "4b", 0.5, 0.5, 0.5], ["Pd", "4c", 0.25, 0.25, 0.25], ["Cu", "4d", 0.75, 0.75, 0.75]], "relaxed_in": "r²SCAN", "before_relaxation": {"source": "a calculated one from the Open Quantum Materials Database", "space_group": "F-43m", "cell": {"a": 6.444}, "sites": [["Sc", "4a", 0, 0, 0], ["Mg", "4b", 0.5, 0.5, 0.5], ["Pd", "4c", 0.25, 0.25, 0.25], ["Cu", "4d", 0.75, 0.75, 0.75]]}}, "values": {"formation_energy_eV_per_atom": -0.506, "energy_above_hull_meV_per_atom": 26, "cohesive_energy_eV_per_atom": 3.94, "band_gap_eV": 0.0, "states_at_fermi_level_per_eV_per_atom": 0.6, "unenhanced_sommerfeld_coefficient_mJ_per_K2_per_mol_of_atoms": 1.42, "density_g_per_cm3": 6.02, "volume_Å3_per_atom": 16.5, "magnetic_order": "none", "dimensions_of_bonding": 3, "is_polar": false, "nearest_neighbours_Å": {"Mg–Cu": 2.78, "Mg–Pd": 2.78, "Sc–Pd": 2.78}, "neighbours": {"Sc": "4 Pd at 2.78 Å, 4 Cu at 2.78 Å and 6 Mg at 3.21 Å", "Mg": "4 Pd at 2.78 Å, 4 Cu at 2.78 Å and 6 Sc at 3.21 Å", "Pd": "4 Mg at 2.78 Å, 4 Sc at 2.78 Å and 6 Cu at 3.21 Å", "Cu": "4 Mg at 2.78 Å, 4 Sc at 2.78 Å and 6 Pd at 3.21 Å"}, "lowest_mixture_of_other_formulas": [{"formula": "ScMgCu4", "space_group": "F-43m", "share_of_atoms": 0.375, "formation_energy_eV_per_atom": -0.226, "structure_is_by_analogy": true}, {"formula": "ScMg3Pd2", "space_group": "Fd-3m", "share_of_atoms": 0.375, "formation_energy_eV_per_atom": -0.587, "structure_is_by_analogy": true}, {"formula": "ScPd", "space_group": "Pm-3m", "share_of_atoms": 0.25, "formation_energy_eV_per_atom": -0.908, "structure_is_from": "the Materials Project"}], "energy_above_that_mixture_meV_per_atom": 26}, "notes_on_the_results": {"notes": ["No lower state came from starting with parallel or opposed spins."]}, "run_times": {"relaxation_and_ground_state": ["The learned potential PET-MAD, first guess at the structure, which DFT may not use (4 atoms): 14 s on 4 vCPUs (AMD EPYC).", "r²SCAN single point, 7 runs: from 5 s (4 atoms, 8×8×8 k-mesh, light settings) to 17 s (8 atoms, 256 k-points, spin-polarised, light settings) on 4 vCPUs (AMD EPYC), summing to 67 s.", "r²SCAN relaxation, 2 runs (4 atoms, 4 steps): 8 s (8×8×8 k-mesh) and 18 s (15×15×15 k-mesh) on 4 vCPUs (AMD EPYC).", "r²SCAN single point with band energies (4 atoms, 9×9×9 k-mesh, bands at 132 k-points): 12 s on 4 vCPUs (AMD EPYC).", "Together these used 7.9 vCPU-minutes."]}}